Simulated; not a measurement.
{"formula": "Sc3Au2Al4", "space_group": "C2/m", "property": "relaxed structure and formation energy", "method": {"name": "r²SCAN", "program": "our DFT code", "known_error": "On alloys and other crystals with few anions or none in our tests, it missed measured formation enthalpies by 0.05 eV per atom and volumes by 1.5% on average. Its competing phases and elements may have used any of our builds. Put on one zero, their energies agreed within 0.13 meV per atom in nine of ten, but about one magnetic run in fifty ended in another state."}, "notes": ["The values with spin–orbit coupling rest on a further run, with no atom moved. All the others leave it out. In our tests on six compounds, our DFT code and VASP differed by 0.01 eV per atom on average in the coupling's effect on the formation energy.", "The hull is built from a list of measured and predicted phases of these elements, in the same method. Most of those were relaxed by a learned potential and then loosely by DFT, which in a few left the potential's cell as it was.", "In our tests the cohesive energies of 22 transition metals missed by 0.4 eV per atom on average, and a compound carries its elements' errors in proportion.", "The states at the Fermi level are averaged over about 0.1 eV.", "A label such as Sc1 counts that element's sites, in the structure's order.", "The formation energy is relative to hcp Sc (ferromagnetic in r²SCAN, unlike the real metal; the moments lower that metal by about 40 meV per Sc atom), fcc Au and fcc Al.", "Our list of phases has no other structure of this formula, so none was compared."], "structure": {"cell": {"a": 10.07, "b": 4.449, "c": 8.309, "beta": 116.94}, "sites": [["Sc", "2a", 0, 0, 0], ["Sc", "4i", 0.3334, 0, 0.3344], ["Au", "4i", 0.3906, 0, 0.7227], ["Al", "4i", 0.0446, 0, 0.3757], ["Al", "4i", 0.269, 0, 0.9325]], "relaxed_in": "r²SCAN", "before_relaxation": {"source": "a calculated one from the Alexandria database", "space_group": "C2/m", "cell": {"a": 10.099, "b": 4.488, "c": 8.364, "beta": 117.88}, "sites": [["Sc", "2a", 0, 0, 0], ["Sc", "4i", 0.3357, 0, 0.3322], ["Au", "4i", 0.3873, 0, 0.7204], ["Al", "4i", 0.0503, 0, 0.3813], ["Al", "4i", 0.2699, 0, 0.9346]]}}, "values": {"formation_energy_eV_per_atom": -0.68, "energy_above_hull_meV_per_atom": 46, "cohesive_energy_eV_per_atom": 4.38, "band_gap_eV": 0.0, "states_at_fermi_level_per_eV_per_atom": 0.56, "unenhanced_sommerfeld_coefficient_mJ_per_K2_per_mol_of_atoms": 1.32, "density_g_per_cm3": 6.37, "volume_Å3_per_atom": 18.44, "magnetic_order": "none", "formation_energy_with_spin_orbit_eV_per_atom": -0.7, "band_gap_with_spin_orbit_eV": 0.0, "states_at_fermi_level_with_spin_orbit_per_eV_per_atom": 0.55, "dimensions_of_bonding": 3, "is_polar": false, "nearest_neighbours_Å": {"Au–Al": 2.54, "Sc–Al": 2.95}, "neighbours": {"Sc1": "8 Al (2 at 2.95, 2 at 3.00 and 4 at 3.08 Å), 4 Au at 3.03 Å and 2 Sc at 3.25 Å", "Sc2": "8 Al at 2.98 to 3.10 Å, 4 Au (1 at 3.01, 1 at 3.02 and 2 at 3.05 Å) and 2 Sc at 3.23 and 3.25 Å", "Au": "3 Al (1 at 2.54 and 2 at 2.55 Å) and 6 Sc at 3.01 to 3.05 Å", "Al1": "2 Au at 2.55 Å, 2 Al at 2.60 and 3.03 Å and 6 Sc at 2.95 to 3.09 Å", "Al2": "1 Au at 2.54 Å, 3 Al (2 at 2.60 and 1 at 3.03 Å) and 6 Sc at 2.98 to 3.10 Å"}, "lowest_mixture_of_other_formulas": [{"formula": "ScAuAl", "space_group": "P-62c", "share_of_atoms": 0.667, "formation_energy_eV_per_atom": -0.824, "structure_is_from": "the Materials Project"}, {"formula": "ScAl2", "space_group": "Fd-3m", "share_of_atoms": 0.333, "formation_energy_eV_per_atom": -0.53, "structure_is_from": "the Materials Project"}], "energy_above_that_mixture_meV_per_atom": 46}, "notes_on_the_results": {"notes": ["DFT reaches this structure both by itself and after a learned potential has taken the relaxation's first steps. No distortion of lower symmetry was looked for, except any that an order of spins or orbitals brings, so the crystal may be unstable against one.", "Weak moments appear on a coarse mesh of k-points, but not on the finest."]}, "run_times": {"relaxation_and_ground_state": ["The learned potential PET-MAD, first guess at the structure, which DFT may not use (9 atoms): 16 s on 4 vCPUs (AMD EPYC).", "Our DFT code, r²SCAN single point, 12 runs (9 atoms): from 10 s (60 k-points, spin-polarised) to 31 s (192 k-points, spin-polarised, light settings) on 4 vCPUs (AMD EPYC), summing to 3.1 min.", "Our DFT code, r²SCAN single point, 34 runs: from 4 s (9 atoms, 240 k-points, spin-polarised, light settings) to 50 s (18 atoms, 120 k-points, spin-polarised, light settings) on 16 vCPUs, summing to 13 min.", "Our DFT code, r²SCAN relaxation, 7 runs (9 atoms): from 6 s (100 k-points, 4 steps) to 62 s (576 k-points, spin-polarised, 10 steps) on 16 vCPUs (AMD EPYC), summing to 3.1 min.", "Our DFT code, r²SCAN single point with band energies (9 atoms, 288 k-points, bands at 414 k-points): 17 s on 16 vCPUs (AMD EPYC).", "Our DFT code, r²SCAN single point with density of states (9 atoms, 120 k-points, 960-point k-mesh for the density of states): 10 s on 16 vCPUs (AMD EPYC).", "Our DFT code, r²SCAN+SOC single point with density of states (9 atoms, 120 k-points, 960-point k-mesh for the density of states): 26 s on 16 vCPUs (AMD EPYC).", "Together these used 4.9 vCPU-hours."]}}